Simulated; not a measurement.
{"property": "capture of carriers at a defect's level", "host": "wurtzite AlN", "formula": "AlN", "space_group": "P6_3mc", "defect": "Ge on a site of Al next to Hf on a site of Al", "symbol": "Ge_Al–Hf_Al", "level": "(+2/+1)", "series": ["Capture at the levels of Ge_Al–Hf_Al in wurtzite AlN", "Capture at the (+2/+1) level of Ge_Al in wurtzite AlN, alone and with a neighbouring defect", "Capture at the (+2/+1) level of Hf_Al in wurtzite AlN, alone and with a neighbouring defect"], "method": "Every value is calculated by DFT, and not measured, in our plane-wave PAW DFT code. Each is under its method's name: the screened hybrid HSE06; DD-r²SCAN, which is r²SCAN with a share of 1/ε∞ = 0.236 of unscreened exact exchange; the middle-range hybrid HISS; or plain r²SCAN, whose gap is too narrow. The cell has 160 sites, on r²SCAN's lattice, with one mean-value k-point and smooth cutoffs centred on 480 eV (HSE06 and HISS) and 510 eV (DD-r²SCAN and r²SCAN). Each charge's start came from a search of many sites, shapes and spins in r²SCAN and HSE06, on an earlier build. HSE06 relaxed those starts. To find two states that a downhill path joins, one charge's structure is then given the other charge and relaxed. Each method relaxed both states at those spins, and followed each along the line through the minima, with closed shells kept unpolarised. Lower electronic states were searched for at both minima's structures, and not at the other points. The points take a looser SCF tolerance than the default, which moved a test's energy by under 0.2 meV. Where the carrier leaves its orbital on the defect, the difference of the two curves is extended as a straight line. Levels have Kumagai and Oba's correction (Phys. Rev. B 89, 195205), and count from that method's own band edges. The ions beyond the cell are added, as a second vibration that a point charge displaces, to the relaxation energies, Huang–Rhys factors, light, barriers and cross-sections. Cross-sections follow Alkauskas, Yan and Van de Walle (Phys. Rev. B 90, 075202), on each method's anharmonic curves. All take HSE06's electron–phonon coupling with the bands within 26 meV of the edge, uncorrected for the cell's charge, and a point charge's Sommerfeld factor at HSE06's harmonic mean mass. That analysis is by our own code. There is no spin–orbit coupling, dispersion term, vibrational entropy or narrowing of the gap by vibrations.", "lab_check": {"result": "This kind missed most of the marks that were set before it was compared with measurements. Only its levels passed. The figures are HSE06's, mostly for Si, Ge and GaN, and no gate oxide or silicon nitride was checked.", "levels": "Passed in HSE06 and DD-r²SCAN, and missed in the other two. 55 of 57 were found, and missed by 0.13 eV on average (10% of the gap), and by up to 0.67. DD-r²SCAN's missed by 0.13, HISS's by 0.18 and r²SCAN's by 0.28. Differences within a host missed by 0.14 eV, which is 90% of their mean size, though those over 0.2 eV had the right sign in 93% of pairs. The only three in oxides (Ga₂O₃ and ZnO) were all about 0.4 eV too shallow (34 to 71% of their depth). HSE06's gaps of GaN and AlN are 8% too narrow, and the other hybrids' 5 to 16% too wide. Oxides' gaps may be further off.", "relaxation_energies": "Missed. 20 were too large by 0.17 eV on average (53% of the measured mean), as an offset and not a factor, and the other hybrids' were larger still. In GaN about 0.07 eV of that comes from how the measured ones are defined. Changes within a host were good to 28%, and those over 0.1 eV had the right sign in 96% of pairs. Ten phonon energies were 37% too low, largely as they leave out the ions beyond the cell.", "light": "Missed. All 16 energies were too low, by 0.45 eV on average (17%; DD-r²SCAN's missed by 12% and HISS's by 11%) and by up to 1.3 in ZnO, though changes over 0.2 eV within a host all had the right sign. Ten widths in GaN were within 11% on average, but their order was unreliable.", "cross_sections": "Missed badly. 30 of 44 got a value. The 16 that release under three times their relaxation energy were off by a median factor of 10, and by up to 10⁵. The other 14 were off by a median factor of about 6,000, and by up to 10¹⁰ or more, nearly all too low, as were all 7 at attractive centres.", "barriers": "Missed. The cross-sections' own had a value for only 11, which missed by 0.02 eV on average, or as much as their size. Of the 16 classical barriers on the curves, 8 were under 0.1 eV, and the rest were 0.12 to 2.3 eV. So a high barrier or a small cross-section here doesn't show that the real capture is slow."}, "known_error": "A random sample, of 69 levels of 25 defects, was repeated in HSE06 in a cell about twice as large, at one k-point. In gaps over 2 eV the levels moved by 0.3% of the gap on average, the relaxation energies by 1.5% of their mean and the barriers by 5% of theirs. In narrower gaps those were 1.3%, 7% and 27%, the last mostly in a few cases. Cross-sections typically moved under twofold, but at worst by over 10⁵ (in Ge). By the later, fuller set of those repeats, about one in nine distances between the minima, and one in seven Huang–Rhys factors, moved by 10% or more. Searching 26 crossings in all coordinates changed their barriers by about 20% of their mean, and lowered 5 by over 0.1 eV. In a small cell, VASP's HSE06 repeated 172 sums of the two relaxation energies to 0.3% of their mean in the wider gaps, and to 0.5% in the narrower. In one more it ended in another electronic state, and was 55% higher. A barrier that rests on an extended curve is rough. Searching 61 defects again, with three times the random moves, found a lower state at 7 of their 183 stable charges (4%).", "definitions": "Q is the mass-weighted distance along the straight line from the higher charge's minimum (x = 0) to the lower's (x = 1). A charge's relaxation energy is its energy at the other's structure above its own minimum. Its phonon energy is from the cell's curvature along Q about that minimum, and its Huang–Rhys factor counts the phonons in its relaxation. A barrier on the curves is the least classical energy at which the two states meet, with the carrier at its band's edge. Tunnelling or a crossing off the line can make a real activation energy far lower, and a repulsive centre's field adds to it. Marcus's is (released − λ)²/4λ, for the mean relaxation energy λ, where the two are within twofold. A capture is inverted if it releases more than the final charge's relaxation energy. Light's energies are vertical ones, between the level and that band's edge. They're given where they lie in the gap and both charges keep the carrier on the defect, and don't show that it glows. A width is at half height, for a Gaussian. It takes one vibration along the line for all those in the cell, and so is narrower than they would give wherever soft and stiff ones both take part. A cross-section is for direct capture by many phonons alone, into one final structure, and is the coefficient over √(3kT/m), with the density-of-states mass. It leaves out capture through excited or hydrogen-like states, other vibrations, Auger capture and light, so a real one can be far larger. The carrier is taken to be in its band, though many oxides trap holes by themselves. A host's atom between the sites, with an empty site beside it, has sometimes just swung aside by about 1 Å, with its bonds whole. A small v is a vacancy.", "notes_with_values_in_HSE06_unless_they_name_another_method": ["Some of these results are doubtful; see the notes after them."], "band_gap_eV": {"HSE06": 5.59, "DD-r²SCAN": 6.65, "HISS": 6.62, "r²SCAN": 4.91}, "level_above_valence_band_eV": {"HSE06": 4.17, "DD-r²SCAN": 4.67, "HISS": 4.75, "r²SCAN": 3.53}, "distance_between_the_minima_u½Å": {"HSE06": 2.83, "DD-r²SCAN": 2.85, "HISS": 2.81, "r²SCAN": 2.87}, "longest_move_of_an_atom_Å": {"HSE06": 0.21, "DD-r²SCAN": 0.21, "HISS": 0.21, "r²SCAN": 0.22}, "part_of_each_relaxation_energy_from_ions_beyond_the_cell_eV": 0.2, "states": [{"charge": 2, "net_spin_μB": 0, "structure_in_HSE06": "One Ge lies on a 4-fold site of Al, with 4 N at 1.85 to 1.87 Å. One Hf lies on a 4-fold site of Al, with 5 N at 2.01 to 2.90 Å. Those two atoms are 3.20 Å apart.", "relaxation_energy_eV": {"HSE06": 1.42, "DD-r²SCAN": 1.49, "HISS": 1.49, "r²SCAN": 1.42}, "phonon_energy_meV": {"HSE06": 36, "DD-r²SCAN": 37, "HISS": 37, "r²SCAN": 36}, "Huang_Rhys_factor": {"HSE06": 36.0, "DD-r²SCAN": 37.0, "HISS": 36.0, "r²SCAN": 36.0}}, {"charge": 1, "net_spin_μB": 1, "structure_in_HSE06": "One Ge lies on a 4-fold site of Al, with 4 N at 1.91 to 1.94 Å. One Hf lies on a 4-fold site of Al, with 4 N at 2.03 to 2.08 Å. Those two atoms are 2.89 Å apart.", "relaxation_energy_eV": {"HSE06": 0.86, "DD-r²SCAN": 0.97, "HISS": 0.9, "r²SCAN": 0.89}, "phonon_energy_meV": {"HSE06": 35, "DD-r²SCAN": 36, "HISS": 36, "r²SCAN": 35}, "Huang_Rhys_factor": {"HSE06": 21.0, "DD-r²SCAN": 23.0, "HISS": 21.0, "r²SCAN": 22.0}}], "electron_capture": {"reaction": "Ge_Al–Hf_Al(+2) + e⁻ → Ge_Al–Hf_Al(+1)", "centre": "attractive", "energy_released_eV": {"HSE06": 1.43, "DD-r²SCAN": 1.98, "HISS": 1.87, "r²SCAN": 1.38}, "barrier_rests_on_an_extended_curve_in": "HSE06, DD-r²SCAN, HISS and r²SCAN", "barrier_on_the_curves_eV": {"HSE06": 0.03, "r²SCAN": 0.01}, "Marcus's_barrier_eV": {"HSE06": 0.02, "DD-r²SCAN": 0.11, "HISS": 0.09, "r²SCAN": 0.01}, "emitted_light_eV": {"HSE06": 0.57, "DD-r²SCAN": 1.01, "HISS": 0.97, "r²SCAN": 0.48}, "absorbed_light_that_frees_the_carrier_eV": {"HSE06": 2.84, "DD-r²SCAN": 3.47, "HISS": 3.36, "r²SCAN": 2.8}, "doubts_on_the_cross_section": "A value over 1.4e-13 cm² passes what s-wave scattering allows at 300 K, so it only shows that the capture is very fast.", "direct_multiphonon_cross_section_at_300_K_cm²": {"HSE06": 2.3e-13, "DD-r²SCAN": 1.4e-14, "HISS": 1.7e-14, "r²SCAN": 3.6e-13}, "its_range_among_the_hybrids_in_decades": 1.2, "in_HSE06": {"coupling_eV_per_u½Å": 0.048, "coupling_taken_at": "Ge_Al–Hf_Al(+1)", "Sommerfeld_factor_at_300_K": 22.0, "coefficient_at_300_K_cm³_per_s": 4.9e-06, "cross_section_cm²": {"150 K": 3.9e-13, "450 K": 1.7e-13}, "its_activation_energy_near_300_K_eV": -0.02}}, "hole_capture": {"reaction": "Ge_Al–Hf_Al(+1) + h⁺ → Ge_Al–Hf_Al(+2)", "centre": "repulsive", "energy_released_eV": {"HSE06": 4.17, "DD-r²SCAN": 4.67, "HISS": 4.75, "r²SCAN": 3.53}, "Marcus's_barrier_eV": {"HSE06": 2.02, "DD-r²SCAN": 2.4, "HISS": "over 2.5", "r²SCAN": 1.21}, "emitted_light_eV": {"HSE06": 2.75, "DD-r²SCAN": 3.17, "HISS": 3.26, "r²SCAN": 2.11}, "its_width_at_0_K_eV": {"HSE06": 0.6, "DD-r²SCAN": 0.62, "HISS": 0.62, "r²SCAN": 0.59}, "absorbed_light_that_frees_the_carrier_eV": {"HSE06": 5.02, "DD-r²SCAN": 5.63, "HISS": 5.65, "r²SCAN": 4.42}, "direct_multiphonon_cross_section_at_300_K_cm²": {"HSE06": "under 1e-24", "DD-r²SCAN": "under 1e-24", "HISS": "under 1e-24", "r²SCAN": "under 1e-24"}, "in_HSE06": {"coupling_eV_per_u½Å": 0.0049, "coupling_taken_at": "Ge_Al–Hf_Al(+1)", "Sommerfeld_factor_at_300_K": 0.0011}}, "agreement_between_methods": {"the_level_lies": {"in the gap's upper half": "HSE06, DD-r²SCAN, HISS and r²SCAN"}, "the_lower_barrier_on_the_curves_is": {"the electron's": "HSE06, DD-r²SCAN, HISS and r²SCAN"}, "the_electron's_capture_is": {"inverted": "HSE06, DD-r²SCAN, HISS and r²SCAN"}, "the_hole's_capture_is": {"inverted": "HSE06, DD-r²SCAN, HISS and r²SCAN"}, "range_of_λ_among_the_hybrids_as_percent_of_its_mean": 8}, "atoms_in_HSE06": {"orbital_that_takes_the_carrier": "By Löwdin's projections at x = 0.5 and one k-point, which can make like atoms differ, it has 30% on Hf1 (mostly d), 16% on Ge1 (mostly p), 7% on N2 (mostly p), 6% on Al2 (mostly p), 6% on N3 (mostly p) and 5% on N5 (mostly p), and 3% on the half of the atoms that is furthest from the defect.", "bonds_and_near_distances_that_change_most_Å_from_+2_to_+1": ["Ge1–Hf1 3.20 → 2.90", "N1–Ge1 1.845 → 1.945", "N5–Hf1 2.009 → 2.080", "Al1–N3 1.947 → 1.881", "N3–Ge1 1.870 → 1.934", "N8–Hf1 2.900 → 2.961", "Al3–N3 1.926 → 1.865"], "columns": "atom | place at x = 0, in Å from the defect's middle | move to x = 1, in Å | moments at x = 0 and 1, in μB | Bader charges likewise", "nearest_atoms": ["Ge1 | 0.80 -1.39 0.05 | -0.16 0.13 0.05 | 0.00 0.20 | 2.13 1.72", "Hf1 | -0.80 1.39 -0.05 | 0.04 -0.11 0.02 | 0.00 0.21 | 2.40 2.28", "N1 | 2.32 -2.24 -0.55 | -0.09 0.06 0.04 | 0.00 0.00 | -2.19 -2.23", "N2 | -0.77 -2.20 -0.55 | -0.04 -0.09 -0.06 | 0.00 0.09 | -2.20 -2.23", "N3 | 0.90 0.36 -0.60 | 0.10 0.10 -0.11 | 0.00 0.10 | -2.05 -2.07", "N4 | 0.77 -1.33 1.92 | 0.02 -0.02 0.09 | 0.00 0.07 | -2.21 -2.23", "N5 | -0.80 3.32 -0.60 | 0.01 -0.04 0.02 | 0.00 0.02 | -2.26 -2.31", "N6 | -2.47 0.41 -0.59 | -0.02 0.00 -0.04 | 0.00 0.02 | -2.26 -2.30", "N7 | -0.79 1.37 1.99 | 0.01 0.01 0.04 | 0.00 0.02 | -2.27 -2.30", "N8 | -0.79 1.37 -2.95 | 0.00 0.00 -0.04 | 0.00 0.00 | -2.47 -2.47", "Al1 | 0.81 0.44 -2.54 | 0.02 0.02 -0.04 | 0.00 0.01 | 2.49 2.49", "Al2 | -2.40 -1.37 0.05 | 0.05 0.02 0.00 | 0.00 0.06 | 2.48 2.48", "Al3 | 2.40 1.38 0.05 | 0.03 0.03 -0.02 | 0.00 0.01 | 2.48 2.48"]}, "curves_in_HSE06": {"columns": "x | Q in u½Å | the cell's energy in eV above its own minimum, of Ge_Al–Hf_Al(+2) | of Ge_Al–Hf_Al(+1). Brackets mark a point that the curve leaves out, as one charge's electrons are changing their state there or before it, and a dash one that wasn't obtained.", "points": ["-1.43 | -4.06 | 2.601 | (3.269)", "-0.69 | -1.96 | 0.602 | (1.313)", "-0.34 | -0.95 | 0.142 | (0.840)", "0.00 | 0.00 | 0.000 | (0.656)", "0.25 | 0.71 | 0.078 | 0.535", "0.50 | 1.42 | 0.309 | 0.263", "0.75 | 2.13 | 0.690 | 0.070", "1.00 | 2.83 | 1.218 | 0.000", "1.36 | 3.85 | 2.211 | 0.159", "1.69 | 4.79 | 3.378 | 0.612", "2.03 | 5.76 | 4.808 | 1.407", "2.39 | 6.77 | 6.536 | 2.606"]}, "host_crystal": {"primitive_cell_Å": ["3.1071 0.0000 0.0000", "-1.5536 2.6908 0.0000", "0.0000 0.0000 4.9789"], "supercell_matrix": [[-4, 0, 0], [1, -2, 2], [2, 5, 0]], "nearest_image_Å": 12.4, "means_over_directions_in_r²SCAN": {"optical_permittivity": 4.24, "static_permittivity": 8.23, "mean_longitudinal_optical_phonon_meV": 113}, "masses_of_one_band_and_valley_in_HSE06": {"electron": {"density_of_states": 0.3, "harmonic_mean": 0.3}, "hole": {"density_of_states": 1.6, "harmonic_mean": 0.64}}}, "notes_on_the_results": {"notes_with_values_in_HSE06_unless_they_name_another_method": ["Ge_Al–Hf_Al(+1) is never the lowest charge (a negative U), by at least 0.26 eV: +2 and 0 are equal at 3.91 eV from the valence band's edge.", "In the search for starts this pair at +2 lay above its separated parts at every Fermi level, so there it isn't bound, and would last only while they can't move.", "In HSE06, DD-r²SCAN, HISS and r²SCAN the carrier changes its orbital on the defect between the minima. The curves keep to one orbital, so barriers beyond that change are less sure."]}, "run_times": ["HSE06 relaxation and search for lower electronic states in our DFT code, 3 runs (160 atoms): 17 to 23 s each on one H100.", "HSE06 in our DFT code: both charges' relaxations, the points of both curves, and the searches for lower electronic states (160 atoms): 164 s on one H100.", "HSE06 relaxation of the perfect supercell, and band edges in the primitive cell, in our DFT code (160 atoms): 16 s on one H200.", "HSE06 electron–phonon couplings with the band edges in our DFT code (160 atoms): 94 s on one H100.", "DD-r²SCAN in our DFT code: both charges' relaxations, the points of both curves, and the searches for lower electronic states (160 atoms): 170 s on one H100.", "DD-r²SCAN relaxation of the perfect supercell, and band edges in the primitive cell, in our DFT code (160 atoms): 17 s on one H200.", "HISS in our DFT code: both charges' relaxations, the points of both curves, and the searches for lower electronic states (160 atoms): 217 s on one H100.", "HISS relaxation of the perfect supercell, and band edges in the primitive cell, in our DFT code (160 atoms): 34 s on one H200.", "r²SCAN in our DFT code: both charges' relaxations, the points of both curves, and the searches for lower electronic states (160 atoms): 593 s on 32 vCPUs (AMD EPYC 9755).", "r²SCAN relaxation of the perfect supercell, and band edges in the primitive cell, in our DFT code (160 atoms): 12 s on one H200."]}